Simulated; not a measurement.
{"formula": "Bi3InMo2O12", "space_group": "C2/c", "property": "lattice thermal conductivity", "of": {"temperature_K": 600}, "method": {"name": "the phonons' Boltzmann equation with three-phonon, four-phonon and isotope scattering, and wave-like tunnelling between branches, on forces from r²SCAN", "program": "The DFT code, phono3py 4.13 and FourPhonon 1.3, with our own scripts for the force constants", "known_error": "In our test of r²SCAN near 300 K on 7 crystals with such strongly damped phonons, it was typically a factor of 1.4 from the measured value, and mostly too low."}, "notes": ["The crystal is taken as perfectly ordered, and any mixing of its elements on one kind of site, as in a solid solution, would usually lower the conductivity, and greatly if their masses differ widely.", "The conductivity is a mean over directions, for the perfect lattice as it is at 0 K, whether or not that survives to this temperature.", "The force constants were fitted to the forces in 70 randomly displaced supercells, with Born charges found by perturbation theory with r²SCAN.", "The strongest bonds set the cubic forces' share, which says little of a loosely held atom.", "The carriers' medians are weighted by the heat that each mode carries, and that of the free path needn't be the product of the other two. These medians follow whichever modes still carry the heat, so more scattering can raise them.", "Branches are counted from the lowest at each wavevector.", "The phonons' mesh has 126 wavevectors, and a listed mode's share of the heat is that of all its equivalent wavevectors together. The modes nearest Γ also stand for the longer waves that the mesh misses, so their shares, and those of the lowest frequencies, depend on the mesh. The four-phonon rates are sampled at random, so the lifetime and share of a mode that is scattered mostly that way can be far off.", "Tunnelling between branches is in the conductivity, and is left out of the shares of the heat and of the medians.", "An element's sites are numbered in the order in which the structure lists them.", "Wavevectors q are in the reciprocal axes of the conventional cell.", "The vibrations are calculated without spin–orbit coupling, which can shift them with such heavy atoms.", "The remaining notes are on the crystal's structure and ground state.", "With spin–orbit coupling a gap in r²SCAN is usually too narrow, so it needn't be nearer the real one than the gap without."], "caution": "Some of these results are doubtful; see the notes after them.", "structure": {"cell": {"a": 17.058, "b": 11.62, "c": 5.37, "beta": 104.87}, "sites": [["Bi", "4e", 0, 0.1601, 0.25], ["Bi", "8f", 0.1563, 0.3822, 0.4352], ["In", "4e", 0, 0.5937, 0.25], ["Mo", "8f", 0.1683, 0.1276, 0.9274], ["O", "8f", 0.0516, 0.2921, 0.5255], ["O", "8f", 0.0854, 0.477, 0.0869], ["O", "8f", 0.0957, 0.0428, 0.7197], ["O", "8f", 0.1159, 0.2146, 0.118], ["O", "8f", 0.2163, 0.2126, 0.7381], ["O", "8f", 0.2466, 0.045, 0.1326]], "relaxed_in": "r²SCAN", "starting_structure": "a guess, made by putting other elements into another crystal's structure, and relaxing or resizing it with learned potentials"}, "values": {"conductivity_W_per_m_K": 1.1, "conductivity_by_axis_W_per_m_K": {"a": 1.1, "b": 0.86, "c": 1.3}, "principal_conductivities_W_per_m_K": [0.86, 0.99, 1.3], "isotopically_pure_conductivity_W_per_m_K": 1.1, "conductivity_in_100_nm_grains_W_per_m_K": 1.0, "conductivity_by_axis_within_one_100_nm_grain_W_per_m_K": {"a": 1.0, "b": 0.84, "c": 1.2}, "frequency_below_which_heat_is_carried_in_100_nm_grains_cm-1": {"50%": 43, "90%": 488}, "percent_of_heat_by_the_lowest_three_branches_in_100_nm_grains": 54, "lattice_thermal_diffusivity_mm2_per_s": 0.39, "isochoric_heat_capacity_MJ_per_m3_K": 2.69, "heat_carriers": {"median_free_path_nm": 4.7, "median_speed_km_per_s": 1.8, "median_lifetime_ps": 3.0, "percent_of_heat_capacity_that_carries_half_the_heat": 0.71}, "frequency_below_which_heat_is_carried_cm-1": {"50%": 40, "90%": 442}, "percent_of_heat_by_frequency_cm-1": {"0 to 100": 71, "100 to 200": 9, "200 to 300": 4, "300 to 400": 4, "400 to 500": 2, "500 to 600": 2, "600 to 700": 0, "700 to 800": 4, "over 800": 3}, "percent_of_heat_by_branch": {"1": 17, "2": 25, "3": 17, "4": 5, "5": 2, "6": 2, "7 to 108": 34}, "modes_that_carry_the_most_heat": [{"branch": 3, "at": "q = (1/3, 0, 0)", "equivalent_wavevectors": 2, "frequency_cm-1": 29, "speed_km_per_s": 4.2, "lifetime_ps": 9.5, "percent_of_heat": 5.9}, {"branch": 2, "at": "q = (1/3, 0, 0)", "equivalent_wavevectors": 2, "frequency_cm-1": 15, "speed_km_per_s": 2.1, "lifetime_ps": 25, "percent_of_heat": 3.9}, {"branch": 3, "at": "q = (0, 0, 1/7)", "equivalent_wavevectors": 2, "frequency_cm-1": 36, "speed_km_per_s": 3.6, "lifetime_ps": 4.7, "percent_of_heat": 3.1}, {"branch": 2, "at": "q = (0, 1/3, 0)", "equivalent_wavevectors": 2, "frequency_cm-1": 21, "speed_km_per_s": 2.1, "lifetime_ps": 11, "percent_of_heat": 3.0}, {"branch": 3, "at": "q = (1/3, 0, −1/7)", "equivalent_wavevectors": 2, "frequency_cm-1": 43, "speed_km_per_s": 3.7, "lifetime_ps": 4.1, "percent_of_heat": 2.8}, {"branch": 2, "at": "q = (1/3, 0, −1/7)", "equivalent_wavevectors": 2, "frequency_cm-1": 23, "speed_km_per_s": 2.2, "lifetime_ps": 8.8, "percent_of_heat": 2.0}, {"branch": 1, "at": "q = (1/3, 0, 0)", "equivalent_wavevectors": 2, "frequency_cm-1": 14, "speed_km_per_s": 2.1, "lifetime_ps": 12, "percent_of_heat": 2.0}, {"branch": 2, "at": "q = (0, 0, 1/7)", "equivalent_wavevectors": 2, "frequency_cm-1": 19, "speed_km_per_s": 2.0, "lifetime_ps": 9.0, "percent_of_heat": 1.8}], "heat_capacity_weighted_anharmonic_linewidth_percent_of_frequency": 7.2, "cubic_forces_at_classical_thermal_displacements_percent_of_harmonic": 20, "four_phonon_percent_of_heat_carrying_phonons_scattering": 18, "tunnelling_percent_of_conductivity": 55}, "ground_state": {"method": "r²SCAN", "program": "dft", "energy_above_hull_meV_per_atom": 0, "magnetic_order": "none"}, "notes_on_the_results": {"notes": ["The direction of the lowest principal value lies along b.", "The conductivity would be 11% higher without four-phonon scattering, and unchanged in the relaxation-time approximation.", "Our own correction for the longest sound waves, which phono3py's mesh samples poorly, gives 7% of the conductivity.", "The grains' walls are taken to scatter every phonon. The conductivity in grains includes 0.58 W/(m K) of tunnelling, which was calculated again with the walls' scattering added to the modes' widths. The values by axis within one grain include tunnelling.", "Tunnelling isn't calculated again for the mean values without four-phonon scattering and with one isotope of each element, but is held at 0.58 W/(m K).", "By the fitted force constants, the lowest optical mode at Γ is 45 cm⁻¹, with 90% of its kinetic energy on Bi (47% on Bi1 and 43% on Bi2); and the lowest mode of the waves that double the cell, at q = (1/2, 1/2, 0), is 25 cm⁻¹, with 65% of its kinetic energy on Bi (45% on Bi2 and 20% on Bi1), 14% on O and 11% on In. Under 40 cm⁻¹ the fit can be off by tens of cm⁻¹, and can hide a weak instability. A mode can be low because its atoms are heavy, so these shares needn't show which atom is held most loosely.", "At 600 K its phonons are strongly damped. Heat then also shifts their frequencies, which is left out, and can change the value by a third or more.", "A separate calculation of its harmonic spectrum, by frozen waves, found no imaginary mode at its own wavevectors.", "The remaining notes are on the crystal's structure and ground state.", "The ground state's band edges weren't searched for again with spin–orbit coupling, so its gap with that may be too wide.", "Without spin–orbit coupling, a wide gap in r²SCAN of an oxide of Bi is typically within about 10% of the measured edge of absorption."]}, "run_times": {"this_property": ["Drawing of randomly displaced supercells: 4 s on 4 vCPUs (AMD EPYC).", "r²SCAN single point, 74 runs: from 10 s (108 atoms, 2 k-points) to 2.3 min (180 atoms, 4 k-points) on 16 vCPUs, summing to 47 min.", "r²SCAN DFPT permittivity and Born charges with their ground state (36 atoms, 24 k-points, further k-points of its own for the field's response): 33 s on 16 vCPUs (AMD EPYC).", "phono3py and FourPhonon, phonon Boltzmann transport with three-phonon scattering and randomly sampled four-phonon processes, after a fit of force constants to given forces (36 atoms, 126 three-phonon q-points): 10 min on 16 vCPUs (AMD EPYC).", "Together these used 15 vCPU-hours."]}}